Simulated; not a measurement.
{"material": "amorphous SiO₂/largely crystalline HfO₂ with an oxide layer of 75% Mo and 25% Gd", "family": "dipole layers between amorphous silica and largely crystalline hafnia", "design": {"dopant": "Mo", "codopant": "Gd", "share": 25}, "added_cations_1e14_per_cm2": {"Gd": 1.81, "Mo": 5.44}, "method": "Learned potentials made this structure. NEP89 quenched the two films, and PET-MAD relaxed them, and then, with every mass set to 25 u, melted the middle of the stack at 5000 K, held it at 3200 K for 4.5 ps, cooled it to 1400 K in 9 ps and then to 100 K, and relaxed it. r²SCAN in VASP at 420 eV (PAW, Γ point, dipole correction) then relaxed it for up to 12 steps, towards 0.12 eV/Å. Atoms tagged 0 stayed where the potentials put them, and those tagged 2 moved as one body. A threshold shift is the vacuum step of a blank, which is the same stack with a layer of HfO₂, less this stack's. The learned potential is poor for open 4f shells, so it melted Y in place of Gd, and only the DFT relaxation tells the two apart. There Gd is trivalent, with its 4f electrons held in the core, so their levels are left out of the gap. Our DFT code has no PAW file of Eu, Gd or Yb with 4f in the core, so VASP calculated these cells. The undoped ones are our DFT code's.", "check_against_measurements": "This method missed its check: for six elements, differences between mean shifts were 0.32 V off, where 0.25 was allowed and predicting no change gives 0.44. That supports a large change's direction, and not its size. The other quantities are unchecked. Measured with Gd alone, in other stacks: about −0.35 V from a cap of unknown dose, though +0.11 V without the gate's silicon overlayer (Caraveo-Frescas et al., Applied Physics Letters, 2012). No measured shift was compared for Mo.", "limits": "There is no silicon channel, gate metal or fixed charge, and the layer was put at the interface by hand. The potentials have no explicit long-range electrostatics. PET-MAD's energies favour large dipoles more than r²SCAN's do, so it probably exaggerates differences between layers. The slab's free faces can set its gap. The melt's height is fixed by an assumed volume for each oxide, which the added thickness mostly repeats.", "note": "This is one small glass. Its step scatters from glass to glass by 0.6 to 1.2 V, depending on the layer, so only the mean of many is a prediction. A state's shares are of its weight inside VASP's PAW spheres, and another division would give other shares.", "zero_of_the_shifts": "The blank only adds HfO₂ to HfO₂, which should shift nothing, yet its vacuum step lies 0.26 ± 0.05 V from that of the stack with no layer, for an unknown cause. So the zero of these shifts is unsure by about that much, and those from the blank were mostly more negative than the measured ones.", "threshold_shift_of_all_cells_V": {"mean": -0.372, "standard_error": 0.076, "cells": 127, "mean_from_the_stack_with_no_layer": -0.111}, "r2SCAN": {"vacuum_step_hafnia_less_silica_eV": -0.879, "slab_gap_eV": 2.613, "highest_filled_state_shares": {"O": 0.9, "Si": 0.0, "Hf": 0.07, "Mo": 0.01, "Gd": 0.02}, "lowest_empty_state_shares": {"O": 0.2, "Si": 0.0, "Hf": 0.07, "Mo": 0.71, "Gd": 0.01}, "threshold_shift_V": 0.131, "largest_force_left_eV_per_angstrom": 0.482, "dopants": {"Gd": {"effective_coordination_number": 5.97, "oxygen_bond_angstrom": 2.297, "share_of_its_oxygens_on_Si": 0.08, "share_of_its_oxygens_on_Hf": 0.54}, "Mo": {"effective_coordination_number": 3.97, "oxygen_bond_angstrom": 1.786, "share_of_its_oxygens_on_Si": 0.04, "share_of_its_oxygens_on_Hf": 0.62}}, "Si_O_Si_bridges": 47, "oxygens_on_one_Si": 2, "O_O_bonds": 0}, "structure_from_the_learned_potentials": {"cell_angstrom": [10.5, 10.5, 31.0], "elements": "O Si Si O Si Si O O O O O O O O Si Si O Si O O Si O Si O O O O O O O O O Si Si Si Si O Si O O O O O O O O O Si Si Si O O Si O Si Si Si O O Si O Si O O O O O O O O Si O O O O Hf O Hf Hf O O Hf O O Hf O O O O O O O O O Hf O O O O Hf Hf O Hf Hf Hf O O Hf O Hf O O Hf Hf Hf O Hf O Hf Hf O Hf O O O O O O O O O O O O Hf O O Hf O O Hf Hf O O Mo O Mo Mo O O O O O O Gd O Mo O O O O Mo O O O O Gd O O O Mo O O", "tags": "00111101010010011110101010000111100000111001111110000100010111100000100121211221211121122222111212121221122221222221121211111112212111122221121211111111111111111111111111111", "positions_angstrom": [[3.792, 8.636, 7.882], [7.759, 6.128, 6.15], [9.907, 1.15, 9.67], [5.667, 9.412, 12.481], [0.15, 8.633, 9.174], [2.158, 9.398, 11.166], [2.529, 9.743, 5.953], [4.028, 5.282, 10.08], [0.84, 8.974, 7.757], [9.664, 7.352, 9.217], [9.82, 1.981, 8.285], [0.315, 0.647, 6.265], [1.357, 8.34, 10.217], [5.934, 2.507, 5.859], [5.158, 8.145, 8.624], [5.919, 0.448, 12.012], [7.965, 3.458, 12.045], [3.183, 1.192, 9.306], [4.688, 1.438, 12.386], [5.305, 6.587, 8.241], [0.746, 2.477, 11.946], [7.894, 6.068, 7.76], [4.855, 5.319, 11.482], [7.062, 10.428, 5.813], [6.497, 3.045, 9.878], [6.581, 5.103, 5.701], [7.075, 1.338, 8.011], [5.059, 8.904, 5.576], [7.426, 7.683, 5.74], [5.116, 8.299, 10.213], [3.214, 8.595, 12.067], [6.175, 0.5, 10.43], [7.423, 4.13, 10.667], [0.003, 4.905, 6.288], [1.467, 10.311, 7.038], [2.9, 5.617, 6.082], [6.392, 8.9, 7.881], [5.436, 4.038, 6.167], [4.275, 4.025, 12.28], [4.812, 6.706, 12.322], [8.641, 1.47, 10.615], [0.161, 3.307, 6.135], [8.515, 2.015, 5.962], [6.422, 5.289, 11.11], [1.053, 9.933, 12.194], [0.692, 1.723, 10.497], [3.263, 2.494, 10.31], [8.482, 1.93, 12.169], [6.097, 1.602, 9.24], [7.073, 1.446, 6.393], [10.377, 5.223, 7.887], [4.625, 1.343, 8.591], [3.629, 8.592, 6.247], [8.67, 4.843, 9.901], [6.535, 8.962, 6.242], [9.963, 1.967, 6.665], [4.356, 5.309, 8.506], [2.197, 2.308, 12.655], [9.2, 5.596, 5.567], [3.622, 2.578, 11.909], [3.033, 10.446, 10.321], [4.754, 8.235, 11.795], [9.907, 10.036, 9.542], [1.372, 5.433, 5.614], [4.016, 4.548, 5.495], [2.956, 5.472, 7.708], [5.168, 4.098, 7.782], [2.117, 0.875, 8.112], [9.968, 1.934, 12.822], [3.246, 7.139, 5.675], [9.157, 5.873, 8.74], [7.291, 0.964, 12.807], [4.266, 7.511, 25.505], [9.672, 4.004, 19.774], [0.769, 10.325, 25.46], [5.988, 0.156, 21.405], [4.224, 1.148, 21.277], [0.768, 3.705, 23.97], [4.269, 8.957, 23.983], [9.525, 6.755, 19.838], [6.02, 5.12, 23.488], [2.535, 5.208, 21.396], [4.485, 8.89, 18.061], [2.393, 5.769, 16.386], [4.267, 3.704, 23.972], [6.158, 3.97, 19.921], [2.499, 8.982, 20.02], [6.02, 10.37, 23.498], [0.767, 5.071, 25.445], [7.766, 10.324, 25.459], [7.77, 5.072, 25.445], [2.518, 5.119, 23.489], [7.91, 3.954, 21.789], [7.474, 4.963, 16.05], [2.618, 10.416, 21.425], [7.765, 2.267, 25.501], [7.781, 6.444, 21.581], [7.765, 7.512, 25.503], [10.048, 3.821, 16.54], [6.017, 6.367, 25.075], [7.786, 7.853, 20.012], [4.266, 2.265, 25.503], [0.768, 8.958, 23.985], [7.091, 6.973, 16.409], [7.81, 2.724, 20.076], [2.519, 2.59, 23.688], [9.518, 7.844, 23.693], [7.768, 8.958, 23.984], [9.517, 10.371, 23.503], [6.01, 5.359, 21.359], [6.017, 7.844, 23.692], [2.517, 10.371, 23.5], [9.517, 6.365, 25.075], [9.516, 1.123, 25.084], [2.517, 6.366, 25.075], [1.001, 6.562, 21.319], [9.572, 5.35, 21.354], [0.768, 2.267, 25.499], [9.322, 0.041, 21.429], [6.017, 1.119, 25.082], [9.42, 9.292, 19.882], [0.586, 8.104, 20.045], [4.346, 9.163, 21.841], [7.639, 1.288, 21.618], [0.736, 4.021, 21.888], [6.846, 8.4, 15.201], [1.556, 1.442, 20.736], [9.517, 2.592, 23.689], [4.272, 10.323, 25.457], [7.65, 7.843, 18.038], [4.269, 5.07, 25.445], [3.177, 6.42, 19.115], [6.018, 9.351, 19.846], [0.673, 9.425, 21.811], [4.345, 7.919, 20.064], [9.518, 5.119, 23.487], [6.016, 2.591, 23.688], [7.766, 3.706, 23.97], [2.518, 7.845, 23.693], [4.236, 3.964, 21.787], [0.165, 8.524, 13.254], [2.518, 1.122, 25.082], [7.72, 9.218, 21.816], [0.768, 7.511, 25.504], [10.351, 8.444, 16.489], [3.914, 1.026, 18.28], [0.025, 5.517, 12.811], [3.678, 5.661, 17.475], [6.193, 1.292, 19.529], [9.623, 1.608, 20.216], [0.851, 2.255, 18.205], [5.133, 6.434, 16.766], [0.996, 8.688, 15.128], [1.329, 6.48, 13.456], [4.323, 2.792, 19.704], [0.566, 4.094, 11.686], [5.304, 10.464, 18.22], [9.378, 9.886, 16.608], [9.323, 7.122, 15.993], [2.233, 3.9, 19.82], [8.141, 2.118, 15.237], [8.412, 3.445, 16.408], [6.0, 6.759, 19.851], [9.691, 4.819, 14.088], [9.164, 9.48, 13.739], [7.914, 2.804, 18.02], [7.732, 10.337, 15.058], [0.754, 8.12, 17.996], [9.614, 6.962, 12.224], [6.195, 0.268, 16.767], [0.684, 2.786, 19.772], [4.151, 6.487, 21.537], [4.069, 3.973, 17.759]]}, "structure_after_r2SCAN": {"cell_angstrom": [10.5, 10.5, 31.0], "elements": "O Si Si O Si Si O O O O O O O O Si Si O Si O O Si O Si O O O O O O O O O Si Si Si Si O Si O O O O O O O O O Si Si Si O O Si O Si Si Si O O Si O Si O O O O O O O O Si O O O O Hf O Hf Hf O O Hf O O Hf O O O O O O O O O Hf O O O O Hf Hf O Hf Hf Hf O O Hf O Hf O O Hf Hf Hf O Hf O Hf Hf O Hf O O O O O O O O O O O O Hf O O Hf O O Hf Hf O O Mo O Mo Mo O O O O O O Gd O Mo O O O O Mo O O O O Gd O O O Mo O O", "tags": "00111101010010011110101010000111100000111001111110000100010111100000100121211221211121122222111212121221122221222221121211111112212111122221121211111111111111111111111111111", "positions_angstrom": [[3.792, 8.636, 7.882], [7.759, 6.128, 6.15], [9.91, 1.189, 9.699], [5.634, 9.4, 12.487], [0.156, 8.643, 9.183], [2.104, 9.38, 11.222], [2.529, 9.743, 5.953], [4.027, 5.267, 10.078], [0.84, 8.974, 7.757], [9.656, 7.367, 9.193], [9.82, 1.981, 8.285], [0.315, 0.647, 6.265], [1.35, 8.337, 10.229], [5.934, 2.507, 5.859], [5.158, 8.145, 8.624], [5.893, 0.439, 12.042], [7.943, 3.432, 12.033], [3.179, 1.172, 9.322], [4.652, 1.417, 12.408], [5.305, 6.587, 8.241], [0.692, 2.542, 12.045], [7.894, 6.068, 7.76], [4.841, 5.301, 11.487], [7.062, 10.428, 5.813], [6.5, 3.049, 9.863], [6.581, 5.103, 5.701], [7.075, 1.338, 8.011], [5.059, 8.904, 5.576], [7.426, 7.683, 5.74], [5.078, 8.304, 10.212], [3.184, 8.575, 12.093], [6.153, 0.515, 10.455], [7.415, 4.128, 10.666], [0.003, 4.905, 6.288], [1.467, 10.311, 7.038], [2.9, 5.617, 6.082], [6.392, 8.9, 7.881], [5.436, 4.038, 6.167], [4.259, 4.011, 12.284], [4.782, 6.693, 12.311], [8.618, 1.43, 10.636], [0.161, 3.307, 6.135], [8.515, 2.015, 5.962], [6.411, 5.279, 11.12], [1.012, 9.895, 12.28], [0.632, 1.86, 10.554], [3.263, 2.476, 10.326], [8.448, 1.903, 12.186], [6.098, 1.6, 9.246], [7.073, 1.446, 6.393], [10.377, 5.223, 7.887], [4.625, 1.343, 8.591], [3.629, 8.592, 6.247], [8.668, 4.85, 9.909], [6.535, 8.962, 6.242], [9.963, 1.967, 6.665], [4.356, 5.309, 8.506], [2.167, 2.318, 12.68], [9.2, 5.596, 5.567], [3.593, 2.563, 11.932], [2.953, 10.452, 10.362], [4.722, 8.226, 11.797], [9.973, 10.076, 9.561], [1.372, 5.433, 5.614], [4.016, 4.548, 5.495], [2.956, 5.472, 7.708], [5.168, 4.098, 7.782], [2.117, 0.875, 8.112], [9.916, 1.926, 12.884], [3.246, 7.139, 5.675], [9.157, 5.873, 8.74], [7.253, 0.969, 12.842], [4.094, 7.712, 25.799], [9.493, 4.228, 20.099], [0.597, 10.527, 25.754], [5.822, 0.341, 21.714], [4.08, 1.32, 21.585], [0.596, 3.907, 24.264], [4.097, 9.158, 24.277], [9.355, 6.972, 20.18], [5.849, 5.322, 23.783], [2.368, 5.42, 21.729], [4.356, 9.05, 18.386], [2.231, 6.001, 16.662], [4.096, 3.906, 24.267], [6.012, 4.138, 20.23], [2.333, 9.161, 20.345], [5.848, 10.572, 23.793], [0.596, 5.272, 25.74], [7.594, 10.526, 25.754], [7.598, 5.273, 25.74], [2.347, 5.321, 23.784], [7.746, 4.142, 22.103], [7.332, 5.086, 16.443], [2.462, 10.605, 21.73], [7.594, 2.468, 25.795], [7.603, 6.622, 21.884], [7.594, 7.713, 25.798], [9.901, 3.9, 16.607], [5.845, 6.568, 25.37], [7.613, 8.032, 20.33], [4.094, 2.466, 25.798], [0.596, 9.16, 24.28], [6.976, 7.106, 16.719], [7.663, 2.906, 20.389], [2.347, 2.792, 23.982], [9.346, 8.046, 23.988], [7.596, 9.16, 24.278], [9.345, 10.572, 23.798], [5.833, 5.536, 21.66], [5.845, 8.045, 23.987], [2.346, 10.573, 23.795], [9.345, 6.567, 25.37], [9.344, 1.325, 25.379], [2.346, 6.568, 25.37], [0.845, 6.762, 21.606], [9.394, 5.552, 21.666], [0.596, 2.469, 25.794], [9.144, 0.222, 21.743], [5.846, 1.321, 25.376], [9.246, 9.495, 20.186], [0.414, 8.31, 20.348], [4.178, 9.355, 22.147], [7.464, 1.466, 21.898], [0.566, 4.209, 22.19], [6.758, 8.491, 15.455], [1.511, 1.673, 20.976], [9.345, 2.793, 23.984], [4.1, 10.524, 25.751], [7.451, 7.992, 18.36], [4.097, 5.272, 25.74], [3.058, 6.654, 19.354], [5.859, 9.53, 20.168], [0.506, 9.653, 22.103], [4.183, 8.113, 20.356], [9.347, 5.321, 23.782], [5.844, 2.793, 23.983], [7.595, 3.908, 24.265], [2.347, 8.047, 23.987], [4.062, 4.165, 22.097], [0.131, 8.602, 13.487], [2.346, 1.323, 25.377], [7.55, 9.408, 22.13], [0.596, 7.713, 25.798], [10.26, 8.55, 16.756], [3.802, 1.192, 18.508], [-0.165, 5.61, 13.014], [3.537, 5.872, 17.739], [6.054, 1.457, 19.812], [9.518, 1.844, 20.643], [0.659, 2.529, 18.536], [5.015, 6.617, 17.036], [0.899, 8.779, 15.379], [1.056, 6.507, 13.897], [4.128, 2.958, 19.984], [0.497, 4.172, 11.956], [5.2, 10.628, 18.511], [9.271, 9.992, 16.827], [9.196, 7.227, 16.328], [2.066, 4.168, 20.126], [7.917, 2.219, 15.522], [8.252, 3.541, 16.68], [5.832, 6.953, 20.194], [9.216, 4.994, 14.126], [9.119, 9.548, 13.927], [7.894, 2.904, 18.341], [7.628, 10.43, 15.274], [0.608, 8.276, 18.311], [9.658, 7.124, 12.274], [6.119, 0.362, 17.056], [0.533, 3.029, 20.124], [3.967, 6.677, 21.821], [3.893, 4.176, 18.041]]}, "run_times": ["melt and quench of 2 cells with the learned potential PET-MAD, 64 runs (173 atoms): 2,677 to 6,083 s each on 4 vCPUs (AMD EPYC, Intel Xeon).", "r²SCAN relaxation in VASP, 128 runs (173 atoms): 1,698 to 10,120 s each on 16 vCPUs (AMD EPYC, Intel Xeon).", "HSE06 single point in VASP, 4 runs (173 atoms): 1,449 to 2,208 s each on 16 vCPUs (AMD EPYC, Intel Xeon)."]}